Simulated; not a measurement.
{"formula": "CaSO4", "space_group": "P6_222", "property": "band gap under pressure", "method": {"name": "r²SCAN, from cells of slightly less and more volume with the shape and atoms relaxed, at 0 K", "program": "dft", "known_error": "In our tests of r²SCAN on nine mostly stiff crystals without moments, the gap's dE/d ln V was on average 1.0 eV from the measured one and its dE/dP 7 meV per GPa, though a soft crystal's error per GPa can be many times that."}, "notes": ["The remaining notes are on the crystal's structure and ground state.", "A real form can lie above another if it is made at high pressure or temperature. DFT can also misrank two forms, as r²SCAN puts rutile above anatase, and hcp Co above bcc.", "The gap in r²SCAN is typically 20 to 30% too narrow, by our tests."], "values": {"gap_slope_with_pressure_meV_per_GPa": 62.2, "gap_slope_with_log_volume_eV": -4.07, "least_direct_gap_slope_with_log_volume_eV": -4.07, "hydrostatic_bulk_modulus_GPa": 65.5}, "measured": ["Measured on CaSO4 (anhydrite, Cmcm): bulk modulus 54 GPa.", "Measured on CaSO4 (anhydrite, Cmcm): bulk modulus 54.9 GPa (single crystal, 298 K, adiabatic)."], "structure": {"cell": {"a": 6.987, "c": 6.28}, "sites": [["Ca", "3c", 0.5, 0, 0], ["S", "3d", 0.5, 0, 0.5], ["O", "12k", 0.1363, 0.4472, 0.3082]], "relaxed_in": "r²SCAN", "starting_structure": "a measured one from the Crystallography Open Database"}, "ground_state": {"method": "r²SCAN", "program": "dft", "energy_above_hull_meV_per_atom": 13, "band_gap_eV": 6.54, "magnetic_order": "none"}, "notes_on_the_results": {"notes": ["With 2% less and more volume (steps of 0.02 in ln V), and the shape and atoms relaxed, the pressure changes by +1.37 and −1.25 GPa, which is a bulk modulus of 65.5 GPa. Each 1% of volume changes a by 0.38% and c by 0.24%.", "The r²SCAN gap changes by +81 meV when squeezed and by −82 meV when stretched, so dE/d ln V is −4.07 eV and dE/dP is 62.2 meV per GPa.", "The gap stays direct, so the least direct gap has nearly the same slope.", "The remaining notes are on the crystal's structure and ground state.", "The crystal lies 13 meV per atom above another structure of this formula, a measured one (COD 9017811) in space group Cmcm."]}, "run_times": {"this_property": ["r²SCAN relaxation in a fixed cell, 5 runs (18 atoms, 162 k-points): from 11 s (2 steps) to 17 s (4 steps) on 16 vCPUs (AMD EPYC), summing to 71 s.", "r²SCAN single point with band energies, 3 runs (18 atoms, 4×4×4 k-mesh): from 26 s (bands at 28 k-points) to 31 s (bands at 39 k-points) on 4 vCPUs (AMD EPYC), summing to 85 s.", "Together these used 25 vCPU-minutes."]}}